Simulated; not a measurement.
{"material": "amorphous Hf₆₂Si₂₆Y₁₂ oxynitride with 40% N", "family": "amorphous high-κ oxides", "design": {"base": "Hf", "second": "Si", "second_percent": 26, "third": "Y", "third_percent": 12, "fourth": null, "fourth_percent": 0, "nitrogen": 40}, "nominal_atomic_percent": {"Hf": 23.69, "N": 24.71, "O": 37.07, "Si": 9.94, "Y": 4.59}, "method": "One cell of this glass, which learned potentials quenched from the melt and DFT then relaxed. One cell's values scatter about the glass's. Springs kept the hot anions from pairing. So fast a quench leaves more disorder than a real glass has, and the composition may really crystallise or unmix. VASP then calculated the cells in r²SCAN+rVV10 at one k-point, without spin. A cell counts as relaxed if no force is over 0.15 eV/Å. A learned potential proposes how the ions follow a strain or a field, and directions in which it slides are pinned. That can leave one cell's modulus a fifth too high. The moduli are Voigt's averages, an upper bound. Neighbours are counted within 1.32 times the cation's usual distance to its three nearest anions, and their means are over the cations. The mean bond length averages each kind of bond's median. The formation energy is from the elements' crystals and molecules, whose runs had their own cutoff and k-meshes, with no correction. The electrons' responses are plain r²SCAN's. The spectrum is of independent electrons on a finer mesh, with the empty bands raised by HSE06's shift. Tauc's line is fitted where α is 30,000 to 200,000 per cm, and no gap is given where it ends well below the cells' lowest transitions. The index is at 633 nm, from ε∞ in a finite field, with that spectrum's dispersion.", "check_against_measurements": {"summary": "Against measurements on dense films and bulk glasses of oxides and oxynitrides, this method's mean error, and its root-mean-square error in a change, were: density 1% low and 5% (45 cases); Young's modulus 18% low and 21% (29 cases); index 1% high and 3% (34 cases); dielectric constant κ 3% low and 37% (76 cases); Tauc gap 13% low and 23% (31 cases, and 1 with no value). Over amorphous materials of all sorts, they were 1% high and 2% for 50 bond lengths, and 1% high and 13% for 53 coordination numbers. No formation energy or thermal conductivity was compared.", "properties": {"density": {"bar": "met", "least_change_taken_as_resolved": "12%"}, "Young's modulus": {"bar": "missed, with an error in a change of 21% (23% among films), against a bar of 11% and 64% for predicting no change", "least_change_taken_as_resolved": "26%"}, "refractive index": {"bar": "missed, with an error in a change of 4.1% among films, against a bar of 3.5% and 19% for predicting no change", "least_change_taken_as_resolved": "7%"}, "dielectric constant κ": {"bar": "missed, with an error in a change of 37% (45% among films), against a bar of 15% and 90% for predicting no change", "least_change_taken_as_resolved": "57%"}, "Tauc gap": {"bar": "missed, with an error in a change of 23%, against a bar of 9% and 39% for predicting no change", "least_change_taken_as_resolved": "26%"}, "mean bond length": {"bar": "missed, with an error in a change of 2.7% among films, against a bar of 2% and 22% for predicting no change", "least_change_taken_as_resolved": "4%"}, "mean coordination number": {"bar": "missed, with an error in a change of 13% (15% among films), against a bar of 10% and 69% for predicting no change", "least_change_taken_as_resolved": "17%"}}}, "atoms_in_the_cell": {"Hf": 23, "N": 24, "O": 36, "Si": 10, "Y": 4}, "density_g_per_cm3": 7.621, "youngs_modulus_gpa": 153.032, "mean_coordination": 5.405, "mean_bond_length_angstrom": 2.073, "formation_energy_ev_per_atom": -2.682, "bulk_modulus_gpa": 126.211, "shear_modulus_gpa": 58.953, "failures": [], "structure_from_the_learned_potential": {"cubic_cell_side_angstrom": 10.706, "positions_angstrom": {"Hf": [[0.932, 6.054, 3.297], [2.124, 3.879, 7.836], [0.798, 6.659, 8.103], [7.001, 3.39, 2.081], [2.809, 9.137, 0.162], [4.12, 6.327, 8.834], [1.908, 1.326, 5.258], [7.896, 7.326, 8.559], [4.981, 0.719, 4.385], [6.827, 9.692, 6.596], [4.953, 2.654, 7.076], [10.249, 10.411, 7.158], [5.255, 0.836, 1.002], [3.047, 9.394, 7.2], [6.839, 3.983, 9.641], [10.134, 10.419, 0.359], [4.766, 3.974, 4.237], [5.52, 9.139, 9.509], [10.473, 4.304, 5.723], [6.38, 6.102, 6.316], [7.871, 1.841, 4.968], [3.589, 8.7, 3.786], [9.221, 6.463, 0.517]], "N": [[1.416, 0.142, 0.56], [10.419, 4.674, 0.125], [1.631, 5.352, 6.387], [2.869, 7.387, 7.239], [9.797, 6.975, 9.237], [9.824, 6.238, 5.2], [1.734, 1.605, 3.022], [9.36, 8.552, 4.326], [6.084, 2.222, 3.556], [7.187, 6.635, 4.252], [4.218, 7.707, 10.446], [5.679, 9.119, 4.808], [3.798, 2.26, 5.214], [9.233, 8.659, 0.762], [6.577, 2.422, 0.359], [9.747, 6.397, 2.504], [6.748, 10.227, 0.286], [7.989, 7.812, 6.595], [10.141, 0.202, 9.083], [2.047, 5.491, 9.427], [5.671, 7.336, 7.925], [8.461, 0.219, 6.434], [4.092, 10.543, 10.326], [2.256, 7.267, 4.409]], "O": [[7.07, 7.605, 10.571], [0.816, 2.867, 9.196], [8.574, 0.468, 3.692], [8.938, 3.13, 5.951], [4.874, 7.436, 2.944], [3.941, 2.281, 1.526], [1.078, 2.743, 6.335], [7.395, 5.375, 8.031], [3.269, 2.169, 8.098], [6.061, 4.017, 5.873], [5.2, 5.092, 10.072], [0.165, 0.08, 5.037], [0.428, 4.184, 3.801], [2.372, 9.382, 2.336], [10.529, 4.726, 7.939], [4.369, 5.865, 5.371], [8.612, 3.169, 3.191], [3.157, 10.215, 5.161], [1.633, 0.213, 7.089], [8.767, 3.175, 9.265], [2.993, 4.139, 3.258], [4.673, 10.462, 2.646], [6.12, 1.057, 6.034], [4.103, 4.506, 7.684], [1.777, 3.579, 1.051], [5.615, 4.732, 2.577], [6.376, 2.415, 8.404], [9.283, 1.419, 0.795], [10.695, 10.273, 2.591], [7.62, 5.097, 0.656], [1.674, 6.178, 1.403], [7.364, 9.489, 8.588], [2.03, 9.204, 9.011], [10.69, 8.383, 6.862], [4.869, 9.998, 7.687], [7.059, 8.418, 2.325]], "Si": [[9.518, 7.792, 5.863], [9.778, 10.15, 3.963], [10.206, 3.855, 9.327], [2.826, 6.423, 5.797], [2.691, 2.901, 2.255], [8.858, 6.861, 3.843], [6.287, 7.971, 3.698], [1.407, 5.039, 0.265], [7.605, 8.918, 0.875], [1.501, 0.101, 2.223]], "Y": [[1.837, 0.938, 9.246], [10.331, 2.91, 1.979], [5.586, 6.363, 1.098], [7.919, 1.051, 9.454]]}}, "structure_relaxed_by_dft": {"cubic_cell_side_angstrom": 10.72, "positions_angstrom": {"Hf": [[0.962, 6.026, 3.33], [2.127, 3.873, 7.832], [0.807, 6.66, 8.1], [7.017, 3.398, 2.103], [2.826, 9.163, 0.182], [4.138, 6.325, 8.844], [1.908, 1.331, 5.273], [7.922, 7.351, 8.574], [4.982, 0.734, 4.397], [6.814, 9.692, 6.608], [4.969, 2.654, 7.082], [10.255, 10.425, 7.15], [5.289, 0.844, 1.041], [3.029, 9.403, 7.193], [6.854, 3.999, 9.66], [10.135, 10.435, 0.346], [4.764, 4.015, 4.244], [5.53, 9.173, 9.534], [10.477, 4.297, 5.744], [6.402, 6.111, 6.336], [7.873, 1.832, 4.981], [3.596, 8.729, 3.788], [9.235, 6.471, 0.532]], "N": [[1.413, 0.146, 0.554], [10.446, 4.679, 0.121], [1.643, 5.349, 6.388], [2.859, 7.394, 7.257], [9.818, 6.977, 9.248], [9.858, 6.246, 5.205], [1.74, 1.614, 3.024], [9.403, 8.561, 4.324], [6.092, 2.223, 3.557], [7.204, 6.633, 4.253], [4.229, 7.731, 10.437], [5.681, 9.118, 4.81], [3.8, 2.279, 5.208], [9.255, 8.656, 0.777], [6.594, 2.435, 0.368], [9.774, 6.358, 2.51], [6.785, 10.249, 0.297], [8.016, 7.823, 6.602], [10.136, 0.196, 9.08], [2.058, 5.505, 9.437], [5.677, 7.355, 7.894], [8.457, 0.209, 6.427], [4.125, 10.562, 10.375], [2.27, 7.278, 4.415]], "O": [[7.088, 7.621, 10.575], [0.831, 2.873, 9.208], [8.53, 0.439, 3.691], [8.954, 3.111, 5.97], [4.864, 7.442, 2.953], [3.958, 2.292, 1.552], [1.07, 2.744, 6.348], [7.394, 5.39, 8.061], [3.277, 2.157, 8.085], [6.069, 4.011, 5.875], [5.218, 5.115, 10.091], [0.135, 0.124, 5.026], [0.414, 4.166, 3.825], [2.352, 9.396, 2.35], [10.563, 4.727, 7.941], [4.38, 5.88, 5.39], [8.631, 3.137, 3.218], [3.164, 10.243, 5.174], [1.609, 0.214, 7.087], [8.785, 3.198, 9.277], [2.978, 4.168, 3.264], [4.656, 10.468, 2.66], [6.11, 1.037, 6.051], [4.11, 4.505, 7.692], [1.788, 3.587, 1.048], [5.617, 4.743, 2.577], [6.383, 2.434, 8.429], [9.301, 1.434, 0.78], [10.687, 10.323, 2.58], [7.637, 5.107, 0.657], [1.663, 6.186, 1.415], [7.363, 9.495, 8.585], [2.072, 9.255, 9.026], [10.712, 8.395, 6.874], [4.844, 10.001, 7.706], [7.05, 8.377, 2.305]], "Si": [[9.545, 7.801, 5.863], [9.771, 10.17, 3.955], [10.234, 3.861, 9.338], [2.83, 6.438, 5.811], [2.691, 2.91, 2.263], [8.881, 6.862, 3.837], [6.29, 7.96, 3.704], [1.417, 5.051, 0.261], [7.627, 8.927, 0.878], [1.493, 0.112, 2.22]], "Y": [[1.853, 0.936, 9.248], [10.341, 2.917, 1.98], [5.602, 6.389, 1.11], [7.934, 1.078, 9.468]]}}, "run_times": ["melt and quench on the learned potential PET-MAD-S 1.6 (with VASP's single points, to correct its pressure), 6 runs (97 to 102 atoms): 3,270 to 5,503 s each on 4 vCPUs (AMD EPYC, Intel Xeon).", "r²SCAN+rVV10 relaxation in VASP, 6 runs (97 to 102 atoms): 254 to 967 s each on 16 vCPUs (AMD EPYC, Intel Xeon).", "r²SCAN response to a field in VASP, 4 runs (97 to 102 atoms): 929 to 1,599 s each on 16 vCPUs (AMD EPYC, Intel Xeon).", "r²SCAN+rVV10 force constants in VASP, 4 runs (97 to 102 atoms): 465 to 787 s each on 16 vCPUs (AMD EPYC, Intel Xeon).", "r²SCAN+rVV10 elastic constants in VASP, 6 runs (97 to 102 atoms): 1,054 to 1,456 s each on 16 vCPUs (AMD EPYC, Intel Xeon).", "HSE06 levels in VASP, 4 runs (97 to 102 atoms): 215 to 298 s each on 16 vCPUs (AMD EPYC, Intel Xeon).", "r²SCAN optical spectrum in VASP, 4 runs (97 to 102 atoms): 656 to 889 s each on 16 vCPUs (Intel Xeon)."]}